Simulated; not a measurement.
{"material": "amorphous Y₀.₉Zn₀.₁O₁.₄₅ on GaN", "family": "amorphous insulators on GaN and silicon carbide", "design": {"channel": "GaN", "host": "Y", "guest": "Zn", "share": 0.1, "nitrogen": 0}, "what": "one periodic stack of amorphous Y₀.₉Zn₀.₁O₁.₄₅ and GaN(0001), with two interfaces", "formula": "Ga120Y38Zn4H18N120O70", "method": "Quenched from the melt with the learned potential PET-MAD, and partly relaxed in r²SCAN with the channel's inner planes held. The barriers use this stack's line-up, HSE06 edges for the channel, and dielectric-dependent PBE0 edges for the vibrating glass. The channel is two mirrored halves, whose backs are capped with hydrogen and face each other across a gap.", "check_against_measurements": {"summary": "Barriers for holes were compared with 18 photoemission values from three groups, mostly of simple oxides on GaN. A change of insulator within one group's values was 0.63 eV off, against 1.03 eV for predicting no change, but among the metal oxides alone it was hardly better than predicting no change. Barriers for electrons failed the same check (1.6 eV off, no better than no change), and oxynitrides, the interface's own dipole and the other properties are unchecked.", "properties": {"barrier for holes": {"bar": "missed, with an error in a change of 0.63 eV, where 0.5 was allowed and predicting no change gives 1.03", "least_change_taken_as_resolved": "0.65 eV"}}, "failed": {"barrier for electrons": "an error in a change of 1.63 eV, against a bar of 0.50 and 1.60 for predicting no change"}}, "known_limit": "Against 12 measured cases on GaN and SiC, ten of this method's conduction edges were within about 0.8 eV, as often high as low. MgO's was about 3 eV too low, and that of an oxide of Al and Ti 1.5 eV too high. So a change in the barrier for electrons between insulators was no better than predicting none.", "caveats": ["By our own rule, a cell is partly crystallised if its cations' strongest Bragg peak is over half a perfect crystal's. Glassy ones have 0.15 to 0.4 of it, and some lie between.", "The hybrid's gaps of these glasses can miss those of real films by about 2 eV either way. Silica's is 9.9 eV against a measured 8.9 (Afanas'ev and Stesmans, 2000), and MgO's barriers on GaN are 2.3 eV for holes and 0.1 for electrons, against a measured 1.2 and 2.8 (Supardan and colleagues, 2019)."], "quench_ps": 14.1, "partly_crystallised": false, "strongest_bragg_peak_of_the_cations": 0.208, "barriers_ev": {"electrons": 1.118, "holes": 1.143}, "r2scan_gap_at_one_k_point_ev": 2.39, "largest_force_left_ev_angstrom": 0.431, "structure_from_learned_potential": {"lattice_angstrom": [[9.567, 5.524, 0.0], [-9.567, 5.524, 0.0], [0.0, 0.0, 45.831]], "sites_fractional": [["Ga", 0.0043, 0.5119, 0.6142], ["Ga", 0.1703, 0.8343, 0.6157], ["Ga", 0.0033, 0.9922, 0.6124], ["Ga", 0.1567, 0.3239, 0.6107], ["Ga", 0.3354, 0.66, 0.6141], ["Ga", 0.3474, 0.1739, 0.6135], ["Ga", 0.5024, 0.4982, 0.6113], ["Ga", 0.6697, 0.84, 0.6136], ["Ga", 0.4987, 0.9974, 0.6043], ["Ga", 0.6784, 0.333, 0.611], ["Ga", 0.8266, 0.6636, 0.6106], ["Ga", 0.8346, 0.1634, 0.6157], ["N", 0.1752, 0.6718, 0.5995], ["N", 0.3324, 0.9999, 0.5986], ["N", 0.1724, 0.1624, 0.5989], ["N", 0.3302, 0.4925, 0.5985], ["N", 0.4985, 0.8295, 0.5984], ["N", 0.5111, 0.3367, 0.5975], ["N", 0.6623, 0.671, 0.5976], ["N", 0.8391, 0.0017, 0.599], ["N", 0.6693, 0.1609, 0.5979], ["N", 0.838, 0.5032, 0.5972], ["N", 0.0027, 0.8264, 0.5983], ["N", 0.9937, 0.3358, 0.5993], ["Ga", 0.1676, 0.6675, 0.5567], ["Ga", 0.3305, 0.9995, 0.5552], ["Ga", 0.1674, 0.1658, 0.556], ["Ga", 0.3328, 0.4991, 0.5558], ["Ga", 0.4997, 0.8303, 0.555], ["Ga", 0.5014, 0.3339, 0.5554], ["Ga", 0.6661, 0.6674, 0.5554], ["Ga", 0.8342, 0.0006, 0.5563], ["Ga", 0.6693, 0.1678, 0.5548], ["Ga", 0.8349, 0.501, 0.5553], ["Ga", 0.0007, 0.8322, 0.5559], ["Ga", 0.9982, 0.3341, 0.5564], ["N", 0.0, 0.5, 0.5416], ["N", 0.1667, 0.8333, 0.5416], ["N", 0.0, 0.0, 0.5416], ["N", 0.1667, 0.3333, 0.5416], ["N", 0.3333, 0.6667, 0.5416], ["N", 0.3333, 0.1667, 0.5416], ["N", 0.5, 0.5, 0.5416], ["N", 0.6667, 0.8333, 0.5416], ["N", 0.5, 0.0, 0.5416], ["N", 0.6667, 0.3333, 0.5416], ["N", 0.8333, 0.6667, 0.5416], ["N", 0.8333, 0.1667, 0.5416], ["Ga", 0.0, 0.5, 0.4989], ["Ga", 0.1667, 0.8333, 0.4989], ["Ga", 0.0, 0.0, 0.4989], ["Ga", 0.1667, 0.3333, 0.4989], ["Ga", 0.3333, 0.6667, 0.4989], ["Ga", 0.3333, 0.1667, 0.4989], ["Ga", 0.5, 0.5, 0.4989], ["Ga", 0.6667, 0.8333, 0.4989], ["Ga", 0.5, 0.0, 0.4989], ["Ga", 0.6667, 0.3333, 0.4989], ["Ga", 0.8333, 0.6667, 0.4989], ["Ga", 0.8333, 0.1667, 0.4989], ["N", 0.1667, 0.6667, 0.4849], ["N", 0.3333, 1.0, 0.4849], ["N", 0.1667, 0.1667, 0.4849], ["N", 0.3333, 0.5, 0.4849], ["N", 0.5, 0.8333, 0.4849], ["N", 0.5, 0.3333, 0.4849], ["N", 0.6667, 0.6667, 0.4849], ["N", 0.8333, 1.0, 0.4849], ["N", 0.6667, 0.1667, 0.4849], ["N", 0.8333, 0.5, 0.4849], ["N", 0.0, 0.8333, 0.4849], ["N", 1.0, 0.3333, 0.4849], ["Ga", 0.1667, 0.6667, 0.4422], ["Ga", 0.3333, 1.0, 0.4422], ["Ga", 0.1667, 0.1667, 0.4422], ["Ga", 0.3333, 0.5, 0.4422], ["Ga", 0.5, 0.8333, 0.4422], ["Ga", 0.5, 0.3333, 0.4422], ["Ga", 0.6667, 0.6667, 0.4422], ["Ga", 0.8333, 1.0, 0.4422], ["Ga", 0.6667, 0.1667, 0.4422], ["Ga", 0.8333, 0.5, 0.4422], ["Ga", 0.0, 0.8333, 0.4422], ["Ga", 1.0, 0.3333, 0.4422], ["N", 0.0, 0.5, 0.4282], ["N", 0.1667, 0.8333, 0.4282], ["N", 0.0, 0.0, 0.4282], ["N", 0.1667, 0.3333, 0.4282], ["N", 0.3333, 0.6667, 0.4282], ["N", 0.3333, 0.1667, 0.4282], ["N", 0.5, 0.5, 0.4282], ["N", 0.6667, 0.8333, 0.4282], ["N", 0.5, 0.0, 0.4282], ["N", 0.6667, 0.3333, 0.4282], ["N", 0.8333, 0.6667, 0.4282], ["N", 0.8333, 0.1667, 0.4282], ["Ga", 0.0, 0.5, 0.3855], ["Ga", 0.1667, 0.8333, 0.3855], ["Ga", 0.0, 0.0, 0.3855], ["Ga", 0.1667, 0.3333, 0.3855], ["Ga", 0.3333, 0.6667, 0.3855], ["Ga", 0.3333, 0.1667, 0.3855], ["Ga", 0.5, 0.5, 0.3855], ["Ga", 0.6667, 0.8333, 0.3855], ["Ga", 0.5, 0.0, 0.3855], ["Ga", 0.6667, 0.3333, 0.3855], ["Ga", 0.8333, 0.6667, 0.3855], ["Ga", 0.8333, 0.1667, 0.3855], ["N", 0.1667, 0.6667, 0.3716], ["N", 0.3333, 1.0, 0.3716], ["N", 0.1667, 0.1667, 0.3716], ["N", 0.3333, 0.5, 0.3716], ["N", 0.5, 0.8333, 0.3716], ["N", 0.5, 0.3333, 0.3716], ["N", 0.6667, 0.6667, 0.3716], ["N", 0.8333, 1.0, 0.3716], ["N", 0.6667, 0.1667, 0.3716], ["N", 0.8333, 0.5, 0.3716], ["N", 0.0, 0.8333, 0.3716], ["N", 1.0, 0.3333, 0.3716], ["H", 0.3333, 1.0, 0.3493], ["H", 0.1667, 0.1667, 0.3493], ["H", 0.3333, 0.5, 0.3493], ["H", 0.5, 0.8333, 0.3493], ["H", 0.6667, 0.6667, 0.3493], ["H", 0.6667, 0.1667, 0.3493], ["H", 0.8333, 0.5, 0.3493], ["H", 0.0, 0.8333, 0.3493], ["H", 1.0, 0.3333, 0.3493], ["Ga", 0.9952, 0.4965, 0.9997], ["Ga", 0.1614, 0.8332, 0.9982], ["Ga", 0.0002, 0.0006, 0.0087], ["Ga", 0.17, 0.3349, 0.9979], ["Ga", 0.3309, 0.6656, 0.9985], ["Ga", 0.336, 0.1705, 0.998], ["Ga", 0.5021, 0.5058, 0.0005], ["Ga", 0.6778, 0.834, 0.9996], ["Ga", 0.4906, 0.9941, 0.9982], ["Ga", 0.6609, 0.3234, 0.9991], ["Ga", 0.8258, 0.6566, 0.0011], ["Ga", 0.8284, 0.1625, 0.9993], ["N", 0.1629, 0.6667, 0.0128], ["N", 0.3273, 0.9995, 0.0132], ["N", 0.1686, 0.1684, 0.0136], ["N", 0.3306, 0.4999, 0.0138], ["N", 0.5035, 0.832, 0.012], ["N", 0.4997, 0.3351, 0.0133], ["N", 0.6677, 0.6668, 0.0156], ["N", 0.8348, 0.0026, 0.0154], ["N", 0.6606, 0.1578, 0.0139], ["N", 0.8286, 0.4914, 0.0144], ["N", 0.9947, 0.8294, 0.0141], ["N", 0.9997, 0.3304, 0.0125], ["Ga", 0.1665, 0.6666, 0.0559], ["Ga", 0.3329, 0.0002, 0.0559], ["Ga", 0.1698, 0.1697, 0.0571], ["Ga", 0.3331, 0.5005, 0.0562], ["Ga", 0.5004, 0.8333, 0.0554], ["Ga", 0.5006, 0.3339, 0.056], ["Ga", 0.6666, 0.6667, 0.0572], ["Ga", 0.8312, 0.0003, 0.0579], ["Ga", 0.6655, 0.1654, 0.0562], ["Ga", 0.8325, 0.4979, 0.0566], ["Ga", 0.9997, 0.8308, 0.0575], ["Ga", 0.0003, 0.3329, 0.0557], ["N", 0.0, 0.5, 0.0706], ["N", 0.1667, 0.8333, 0.0706], ["N", 0.0, 0.0, 0.0706], ["N", 0.1667, 0.3333, 0.0706], ["N", 0.3333, 0.6667, 0.0706], ["N", 0.3333, 0.1667, 0.0706], ["N", 0.5, 0.5, 0.0706], ["N", 0.6667, 0.8333, 0.0706], ["N", 0.5, 0.0, 0.0706], ["N", 0.6667, 0.3333, 0.0706], ["N", 0.8333, 0.6667, 0.0706], ["N", 0.8333, 0.1667, 0.0706], ["Ga", 0.0, 0.5, 0.1133], ["Ga", 0.1667, 0.8333, 0.1133], ["Ga", 0.0, 0.0, 0.1133], ["Ga", 0.1667, 0.3333, 0.1133], ["Ga", 0.3333, 0.6667, 0.1133], ["Ga", 0.3333, 0.1667, 0.1133], ["Ga", 0.5, 0.5, 0.1133], ["Ga", 0.6667, 0.8333, 0.1133], ["Ga", 0.5, 0.0, 0.1133], ["Ga", 0.6667, 0.3333, 0.1133], ["Ga", 0.8333, 0.6667, 0.1133], ["Ga", 0.8333, 0.1667, 0.1133], ["N", 0.1667, 0.6667, 0.1273], ["N", 0.3333, 1.0, 0.1273], ["N", 0.1667, 0.1667, 0.1273], ["N", 0.3333, 0.5, 0.1273], ["N", 0.5, 0.8333, 0.1273], ["N", 0.5, 0.3333, 0.1273], ["N", 0.6667, 0.6667, 0.1273], ["N", 0.8333, 1.0, 0.1273], ["N", 0.6667, 0.1667, 0.1273], ["N", 0.8333, 0.5, 0.1273], ["N", 0.0, 0.8333, 0.1273], ["N", 1.0, 0.3333, 0.1273], ["Ga", 0.1667, 0.6667, 0.17], ["Ga", 0.3333, 1.0, 0.17], ["Ga", 0.1667, 0.1667, 0.17], ["Ga", 0.3333, 0.5, 0.17], ["Ga", 0.5, 0.8333, 0.17], ["Ga", 0.5, 0.3333, 0.17], ["Ga", 0.6667, 0.6667, 0.17], ["Ga", 0.8333, 1.0, 0.17], ["Ga", 0.6667, 0.1667, 0.17], ["Ga", 0.8333, 0.5, 0.17], ["Ga", 0.0, 0.8333, 0.17], ["Ga", 1.0, 0.3333, 0.17], ["N", 0.0, 0.5, 0.184], ["N", 0.1667, 0.8333, 0.184], ["N", 0.0, 0.0, 0.184], ["N", 0.1667, 0.3333, 0.184], ["N", 0.3333, 0.6667, 0.184], ["N", 0.3333, 0.1667, 0.184], ["N", 0.5, 0.5, 0.184], ["N", 0.6667, 0.8333, 0.184], ["N", 0.5, 0.0, 0.184], ["N", 0.6667, 0.3333, 0.184], ["N", 0.8333, 0.6667, 0.184], ["N", 0.8333, 0.1667, 0.184], ["Ga", 0.0, 0.5, 0.2267], ["Ga", 0.1667, 0.8333, 0.2267], ["Ga", 0.0, 0.0, 0.2267], ["Ga", 0.1667, 0.3333, 0.2267], ["Ga", 0.3333, 0.6667, 0.2267], ["Ga", 0.3333, 0.1667, 0.2267], ["Ga", 0.5, 0.5, 0.2267], ["Ga", 0.6667, 0.8333, 0.2267], ["Ga", 0.5, 0.0, 0.2267], ["Ga", 0.6667, 0.3333, 0.2267], ["Ga", 0.8333, 0.6667, 0.2267], ["Ga", 0.8333, 0.1667, 0.2267], ["N", 0.1667, 0.6667, 0.2406], ["N", 0.3333, 1.0, 0.2406], ["N", 0.1667, 0.1667, 0.2406], ["N", 0.3333, 0.5, 0.2406], ["N", 0.5, 0.8333, 0.2406], ["N", 0.5, 0.3333, 0.2406], ["N", 0.6667, 0.6667, 0.2406], ["N", 0.8333, 1.0, 0.2406], ["N", 0.6667, 0.1667, 0.2406], ["N", 0.8333, 0.5, 0.2406], ["N", 0.0, 0.8333, 0.2406], ["N", 1.0, 0.3333, 0.2406], ["H", 0.3333, 1.0, 0.2629], ["H", 0.1667, 0.1667, 0.2629], ["H", 0.3333, 0.5, 0.2629], ["H", 0.5, 0.8333, 0.2629], ["H", 0.6667, 0.6667, 0.2629], ["H", 0.6667, 0.1667, 0.2629], ["H", 0.8333, 0.5, 0.2629], ["H", 0.0, 0.8333, 0.2629], ["H", 1.0, 0.3333, 0.2629], ["O", 0.4433, 0.5193, 0.7114], ["O", 0.2791, 0.0396, 0.7426], ["O", 0.3205, 0.7014, 0.732], ["O", 0.3463, 0.6392, 0.6541], ["O", 0.4672, 0.1219, 0.8964], ["O", 0.8743, 0.6749, 0.8435], ["Y", 0.6207, 0.3926, 0.676], ["Y", 0.6395, 0.1068, 0.9321], ["O", 0.6564, 0.8304, 0.7139], ["O", 0.0795, 0.9722, 0.9044], ["O", 0.9678, 0.9226, 0.7121], ["O", 0.7322, 0.8459, 0.961], ["Y", 0.2619, 0.4894, 0.8716], ["O", 0.828, 0.1455, 0.6564], ["O", 0.985, 0.4845, 0.9585], ["O", 0.879, 0.1551, 0.7132], ["O", 0.6325, 0.0278, 0.7444], ["Y", 0.5307, 0.7351, 0.9371], ["O", 0.429, 0.5762, 0.9037], ["Y", 0.7957, 0.249, 0.7491], ["Zn", 0.5788, 0.2192, 0.8085], ["O", 0.0239, 0.4403, 0.7631], ["O", 0.5284, 0.4864, 0.7651], ["Y", 0.8151, 0.2525, 0.86], ["Y", 0.0741, 0.807, 0.8706], ["Y", 0.2489, 0.004, 0.8054], ["O", 0.9418, 0.6571, 0.9061], ["Y", 0.2388, 0.7045, 0.685], ["O", 0.025, 0.5584, 0.6541], ["O", 0.5442, 0.5275, 0.847], ["Y", 0.6492, 0.9979, 0.6901], ["O", 0.4557, 0.986, 0.9585], ["O", 0.188, 0.7915, 0.7777], ["O", 0.3931, 0.2301, 0.8205], ["O", 0.4261, 0.9417, 0.696], ["O", 0.2172, 0.3342, 0.7674], ["O", 0.6523, 0.8594, 0.6532], ["O", 0.443, 0.768, 0.7861], ["O", 0.7127, 0.3506, 0.7787], ["Y", 0.4053, 0.9264, 0.7495], ["Y", 0.6398, 0.9596, 0.802], ["Y", 0.9611, 0.7574, 0.6776], ["O", 0.9963, 0.9526, 0.6516], ["O", 0.2878, 0.2921, 0.8841], ["Y", 0.5007, 0.3093, 0.8678], ["O", 0.1186, 0.4843, 0.9035], ["Y", 0.5099, 0.6829, 0.7478], ["O", 0.7441, 0.7547, 0.9003], ["O", 0.7299, 0.875, 0.8343], ["O", 0.6204, 0.4431, 0.9026], ["O", 0.1335, 0.8364, 0.9582], ["Y", 0.2956, 0.4274, 0.6751], ["Y", 0.7219, 0.5065, 0.7446], ["O", 0.5067, 0.5422, 0.9615], ["Y", 0.8472, 0.9826, 0.7459], ["Y", 0.8568, 0.5155, 0.8115], ["O", 0.1344, 0.4596, 0.6999], ["Y", 0.0557, 0.3219, 0.8021], ["O", 0.2507, 0.8602, 0.8384], ["Zn", 0.1532, 0.4075, 0.7375], ["O", 0.2211, 0.2164, 0.699], ["O", 0.1878, 0.854, 0.657], ["O", 0.5741, 0.9054, 0.9036], ["Y", 0.3539, 0.2878, 0.7377], ["O", 0.7111, 0.8213, 0.7749], ["Y", 0.3801, 0.3832, 0.9322], ["O", 0.7461, 0.6089, 0.7036], ["Y", 0.2935, 0.0137, 0.9309], ["O", 0.0194, 0.9763, 0.7784], ["Y", 0.8959, 0.8161, 0.9343], ["O", 0.5001, 0.2612, 0.7113], ["O", 0.0746, 0.7135, 0.7144], ["O", 0.0773, 0.9709, 0.8385], ["Zn", 0.128, 0.6304, 0.748], ["O", 0.4646, 0.0371, 0.7932], ["Y", 0.5938, 0.7375, 0.8675], ["O", 0.6317, 0.0699, 0.8434], ["O", 0.8112, 0.2819, 0.9063], ["O", 0.3333, 0.1906, 0.958], ["O", 0.0234, 0.4881, 0.8253], ["O", 0.6959, 0.3495, 0.841], ["Y", 0.6234, 0.6807, 0.6783], ["O", 0.8744, 0.6634, 0.7754], ["Y", 0.0899, 0.1162, 0.87], ["Y", 0.4261, 0.438, 0.8076], ["O", 0.653, 0.291, 0.9597], ["O", 0.8233, 0.1478, 0.9593], ["O", 0.3873, 0.7157, 0.8543], ["O", 0.8551, 0.1411, 0.7841], ["O", 0.1802, 0.333, 0.9573], ["Y", 0.9992, 0.32, 0.9357], ["O", 0.8211, 0.6351, 0.9618], ["O", 0.2619, 0.4733, 0.8217], ["O", 0.7834, 0.6442, 0.6495], ["O", 0.3268, 0.6779, 0.9584], ["O", 0.7919, 0.3802, 0.7127], ["Y", 0.3225, 0.0666, 0.6881], ["O", 0.1136, 0.2884, 0.6497], ["O", 0.4132, 0.1924, 0.6511], ["O", 0.2477, 0.8333, 0.9001], ["O", 0.4964, 0.4831, 0.6519], ["Y", 0.0598, 0.8551, 0.7474], ["Y", 0.9183, 0.3605, 0.6781], ["Y", 0.0058, 0.1071, 0.6803], ["O", 0.0045, 0.237, 0.851], ["Y", 0.1549, 0.6656, 0.932], ["O", 0.7328, 0.3299, 0.649], ["Y", 0.2602, 0.6858, 0.8141], ["Y", 0.4379, 0.9306, 0.871], ["Zn", 0.7586, 0.6042, 0.8793], ["Y", 0.785, 0.4654, 0.9327], ["Y", 0.8651, 0.8277, 0.8093]]}, "structure_after_r2scan": {"lattice_angstrom": [[9.567, 5.524, 0.0], [-9.567, 5.524, 0.0], [0.0, 0.0, 45.831]], "sites_fractional": [["Ga", 0.0042, 0.5106, 0.6142], ["Ga", 0.1707, 0.8313, 0.6148], ["Ga", 0.009, 0.9931, 0.613], ["Ga", 0.1599, 0.3249, 0.6116], ["Ga", 0.3346, 0.6571, 0.6141], ["Ga", 0.3476, 0.1745, 0.6139], ["Ga", 0.503, 0.4984, 0.6124], ["Ga", 0.6696, 0.8391, 0.614], ["Ga", 0.4997, 0.9968, 0.6048], ["Ga", 0.6794, 0.3327, 0.611], ["Ga", 0.8263, 0.6633, 0.6102], ["Ga", 0.836, 0.1626, 0.6155], ["N", 0.1749, 0.6693, 0.5992], ["N", 0.3335, 0.0002, 0.5989], ["N", 0.1742, 0.1636, 0.5989], ["N", 0.3318, 0.4916, 0.5986], ["N", 0.4983, 0.8285, 0.5986], ["N", 0.5118, 0.3364, 0.598], ["N", 0.6618, 0.6704, 0.5977], ["N", 0.8418, 0.0004, 0.5996], ["N", 0.6704, 0.1602, 0.5978], ["N", 0.8384, 0.5031, 0.5971], ["N", 0.0032, 0.8259, 0.5982], ["N", 0.9958, 0.3354, 0.5996], ["Ga", 0.1676, 0.667, 0.5565], ["Ga", 0.3308, 0.9999, 0.5554], ["Ga", 0.1676, 0.1662, 0.5562], ["Ga", 0.3331, 0.4987, 0.556], ["Ga", 0.4996, 0.8302, 0.5553], ["Ga", 0.5015, 0.3341, 0.5557], ["Ga", 0.6655, 0.6672, 0.5556], ["Ga", 0.8347, 0.0003, 0.5566], ["Ga", 0.6693, 0.1676, 0.5549], ["Ga", 0.8349, 0.5009, 0.5553], ["Ga", 0.0006, 0.8323, 0.5559], ["Ga", 0.9988, 0.3341, 0.5566], ["N", 0.0, 0.5, 0.5416], ["N", 0.1667, 0.8333, 0.5416], ["N", 0.0, 0.0, 0.5416], ["N", 0.1667, 0.3333, 0.5416], ["N", 0.3333, 0.6667, 0.5416], ["N", 0.3333, 0.1667, 0.5416], ["N", 0.5, 0.5, 0.5416], ["N", 0.6667, 0.8333, 0.5416], ["N", 0.5, 0.0, 0.5416], ["N", 0.6667, 0.3333, 0.5416], ["N", 0.8333, 0.6667, 0.5416], ["N", 0.8333, 0.1667, 0.5416], ["Ga", 0.0, 0.5, 0.4989], ["Ga", 0.1667, 0.8333, 0.4989], ["Ga", 0.0, 0.0, 0.4989], ["Ga", 0.1667, 0.3333, 0.4989], ["Ga", 0.3333, 0.6667, 0.4989], ["Ga", 0.3333, 0.1667, 0.4989], ["Ga", 0.5, 0.5, 0.4989], ["Ga", 0.6667, 0.8333, 0.4989], ["Ga", 0.5, 0.0, 0.4989], ["Ga", 0.6667, 0.3333, 0.4989], ["Ga", 0.8333, 0.6667, 0.4989], ["Ga", 0.8333, 0.1667, 0.4989], ["N", 0.1667, 0.6667, 0.4849], ["N", 0.3333, 1.0, 0.4849], ["N", 0.1667, 0.1667, 0.4849], ["N", 0.3333, 0.5, 0.4849], ["N", 0.5, 0.8333, 0.4849], ["N", 0.5, 0.3333, 0.4849], ["N", 0.6667, 0.6667, 0.4849], ["N", 0.8333, 1.0, 0.4849], ["N", 0.6667, 0.1667, 0.4849], ["N", 0.8333, 0.5, 0.4849], ["N", 0.0, 0.8333, 0.4849], ["N", 1.0, 0.3333, 0.4849], ["Ga", 0.1667, 0.6667, 0.4422], ["Ga", 0.3333, 1.0, 0.4422], ["Ga", 0.1667, 0.1667, 0.4422], ["Ga", 0.3333, 0.5, 0.4422], ["Ga", 0.5, 0.8333, 0.4422], ["Ga", 0.5, 0.3333, 0.4422], ["Ga", 0.6667, 0.6667, 0.4422], ["Ga", 0.8333, 1.0, 0.4422], ["Ga", 0.6667, 0.1667, 0.4422], ["Ga", 0.8333, 0.5, 0.4422], ["Ga", 0.0, 0.8333, 0.4422], ["Ga", 1.0, 0.3333, 0.4422], ["N", 0.0, 0.5, 0.4282], ["N", 0.1667, 0.8333, 0.4282], ["N", 0.0, 0.0, 0.4282], ["N", 0.1667, 0.3333, 0.4282], ["N", 0.3333, 0.6667, 0.4282], ["N", 0.3333, 0.1667, 0.4282], ["N", 0.5, 0.5, 0.4282], ["N", 0.6667, 0.8333, 0.4282], ["N", 0.5, 0.0, 0.4282], ["N", 0.6667, 0.3333, 0.4282], ["N", 0.8333, 0.6667, 0.4282], ["N", 0.8333, 0.1667, 0.4282], ["Ga", 0.0, 0.5, 0.3855], ["Ga", 0.1667, 0.8333, 0.3855], ["Ga", 0.0, 0.0, 0.3855], ["Ga", 0.1667, 0.3333, 0.3855], ["Ga", 0.3333, 0.6667, 0.3855], ["Ga", 0.3333, 0.1667, 0.3855], ["Ga", 0.5, 0.5, 0.3855], ["Ga", 0.6667, 0.8333, 0.3855], ["Ga", 0.5, 0.0, 0.3855], ["Ga", 0.6667, 0.3333, 0.3855], ["Ga", 0.8333, 0.6667, 0.3855], ["Ga", 0.8333, 0.1667, 0.3855], ["N", 0.1667, 0.6667, 0.3716], ["N", 0.3333, 1.0, 0.3716], ["N", 0.1667, 0.1667, 0.3716], ["N", 0.3333, 0.5, 0.3716], ["N", 0.5, 0.8333, 0.3716], ["N", 0.5, 0.3333, 0.3716], ["N", 0.6667, 0.6667, 0.3716], ["N", 0.8333, 1.0, 0.3716], ["N", 0.6667, 0.1667, 0.3716], ["N", 0.8333, 0.5, 0.3716], ["N", 0.0, 0.8333, 0.3716], ["N", 1.0, 0.3333, 0.3716], ["H", 0.3333, 1.0, 0.3493], ["H", 0.1667, 0.1667, 0.3493], ["H", 0.3333, 0.5, 0.3493], ["H", 0.5, 0.8333, 0.3493], ["H", 0.6667, 0.6667, 0.3493], ["H", 0.6667, 0.1667, 0.3493], ["H", 0.8333, 0.5, 0.3493], ["H", 0.0, 0.8333, 0.3493], ["H", 1.0, 0.3333, 0.3493], ["Ga", 0.9952, 0.4983, 0.9992], ["Ga", 0.1616, 0.8359, 0.9981], ["Ga", 0.9993, 0.0023, 0.0085], ["Ga", 0.1668, 0.3364, 0.9987], ["Ga", 0.3319, 0.6675, 0.9984], ["Ga", 0.3352, 0.1726, 0.9981], ["Ga", 0.5024, 0.5092, 0.0007], ["Ga", 0.6791, 0.8367, 0.9999], ["Ga", 0.4909, 0.9964, 0.9978], ["Ga", 0.6604, 0.3257, 0.9991], ["Ga", 0.826, 0.6591, 0.0009], ["Ga", 0.828, 0.1653, 0.9987], ["N", 0.1632, 0.6687, 0.0125], ["N", 0.3278, 0.0018, 0.0131], ["N", 0.1678, 0.1701, 0.0138], ["N", 0.3299, 0.5015, 0.0141], ["N", 0.504, 0.8341, 0.012], ["N", 0.4995, 0.3375, 0.0133], ["N", 0.6687, 0.6694, 0.0158], ["N", 0.8349, 0.0061, 0.0155], ["N", 0.6603, 0.1599, 0.0137], ["N", 0.829, 0.4936, 0.0141], ["N", 0.9949, 0.8315, 0.0141], ["N", 0.9977, 0.3325, 0.0129], ["Ga", 0.1664, 0.6667, 0.0556], ["Ga", 0.333, 0.0005, 0.0558], ["Ga", 0.1697, 0.1698, 0.0571], ["Ga", 0.333, 0.5007, 0.0563], ["Ga", 0.5005, 0.8337, 0.0553], ["Ga", 0.5006, 0.3342, 0.056], ["Ga", 0.6667, 0.6669, 0.0573], ["Ga", 0.8312, 0.0009, 0.0578], ["Ga", 0.6654, 0.1655, 0.056], ["Ga", 0.8326, 0.4982, 0.0564], ["Ga", 0.9996, 0.8309, 0.0573], ["Ga", 0.9996, 0.3332, 0.0558], ["N", 0.0, 0.5, 0.0706], ["N", 0.1667, 0.8333, 0.0706], ["N", 0.0, 0.0, 0.0706], ["N", 0.1667, 0.3333, 0.0706], ["N", 0.3333, 0.6667, 0.0706], ["N", 0.3333, 0.1667, 0.0706], ["N", 0.5, 0.5, 0.0706], ["N", 0.6667, 0.8333, 0.0706], ["N", 0.5, 0.0, 0.0706], ["N", 0.6667, 0.3333, 0.0706], ["N", 0.8333, 0.6667, 0.0706], ["N", 0.8333, 0.1667, 0.0706], ["Ga", 0.0, 0.5, 0.1133], ["Ga", 0.1667, 0.8333, 0.1133], ["Ga", 0.0, 0.0, 0.1133], ["Ga", 0.1667, 0.3333, 0.1133], ["Ga", 0.3333, 0.6667, 0.1133], ["Ga", 0.3333, 0.1667, 0.1133], ["Ga", 0.5, 0.5, 0.1133], ["Ga", 0.6667, 0.8333, 0.1133], ["Ga", 0.5, 0.0, 0.1133], ["Ga", 0.6667, 0.3333, 0.1133], ["Ga", 0.8333, 0.6667, 0.1133], ["Ga", 0.8333, 0.1667, 0.1133], ["N", 0.1667, 0.6667, 0.1273], ["N", 0.3333, 1.0, 0.1273], ["N", 0.1667, 0.1667, 0.1273], ["N", 0.3333, 0.5, 0.1273], ["N", 0.5, 0.8333, 0.1273], ["N", 0.5, 0.3333, 0.1273], ["N", 0.6667, 0.6667, 0.1273], ["N", 0.8333, 1.0, 0.1273], ["N", 0.6667, 0.1667, 0.1273], ["N", 0.8333, 0.5, 0.1273], ["N", 0.0, 0.8333, 0.1273], ["N", 1.0, 0.3333, 0.1273], ["Ga", 0.1667, 0.6667, 0.17], ["Ga", 0.3333, 1.0, 0.17], ["Ga", 0.1667, 0.1667, 0.17], ["Ga", 0.3333, 0.5, 0.17], ["Ga", 0.5, 0.8333, 0.17], ["Ga", 0.5, 0.3333, 0.17], ["Ga", 0.6667, 0.6667, 0.17], ["Ga", 0.8333, 1.0, 0.17], ["Ga", 0.6667, 0.1667, 0.17], ["Ga", 0.8333, 0.5, 0.17], ["Ga", 0.0, 0.8333, 0.17], ["Ga", 1.0, 0.3333, 0.17], ["N", 0.0, 0.5, 0.184], ["N", 0.1667, 0.8333, 0.184], ["N", 0.0, 0.0, 0.184], ["N", 0.1667, 0.3333, 0.184], ["N", 0.3333, 0.6667, 0.184], ["N", 0.3333, 0.1667, 0.184], ["N", 0.5, 0.5, 0.184], ["N", 0.6667, 0.8333, 0.184], ["N", 0.5, 0.0, 0.184], ["N", 0.6667, 0.3333, 0.184], ["N", 0.8333, 0.6667, 0.184], ["N", 0.8333, 0.1667, 0.184], ["Ga", 0.0, 0.5, 0.2267], ["Ga", 0.1667, 0.8333, 0.2267], ["Ga", 0.0, 0.0, 0.2267], ["Ga", 0.1667, 0.3333, 0.2267], ["Ga", 0.3333, 0.6667, 0.2267], ["Ga", 0.3333, 0.1667, 0.2267], ["Ga", 0.5, 0.5, 0.2267], ["Ga", 0.6667, 0.8333, 0.2267], ["Ga", 0.5, 0.0, 0.2267], ["Ga", 0.6667, 0.3333, 0.2267], ["Ga", 0.8333, 0.6667, 0.2267], ["Ga", 0.8333, 0.1667, 0.2267], ["N", 0.1667, 0.6667, 0.2406], ["N", 0.3333, 1.0, 0.2406], ["N", 0.1667, 0.1667, 0.2406], ["N", 0.3333, 0.5, 0.2406], ["N", 0.5, 0.8333, 0.2406], ["N", 0.5, 0.3333, 0.2406], ["N", 0.6667, 0.6667, 0.2406], ["N", 0.8333, 1.0, 0.2406], ["N", 0.6667, 0.1667, 0.2406], ["N", 0.8333, 0.5, 0.2406], ["N", 0.0, 0.8333, 0.2406], ["N", 1.0, 0.3333, 0.2406], ["H", 0.3333, 1.0, 0.2629], ["H", 0.1667, 0.1667, 0.2629], ["H", 0.3333, 0.5, 0.2629], ["H", 0.5, 0.8333, 0.2629], ["H", 0.6667, 0.6667, 0.2629], ["H", 0.6667, 0.1667, 0.2629], ["H", 0.8333, 0.5, 0.2629], ["H", 0.0, 0.8333, 0.2629], ["H", 1.0, 0.3333, 0.2629], ["O", 0.4608, 0.5544, 0.7098], ["O", 0.2467, 0.0023, 0.7328], ["O", 0.3212, 0.7072, 0.7323], ["O", 0.3371, 0.6284, 0.6537], ["O", 0.4623, 0.1253, 0.8963], ["O", 0.8531, 0.6609, 0.8443], ["Y", 0.6118, 0.3808, 0.6771], ["Y", 0.6359, 0.1145, 0.9311], ["O", 0.6603, 0.841, 0.7145], ["O", 0.0838, 0.9756, 0.903], ["O", 0.9569, 0.9063, 0.7108], ["O", 0.7394, 0.8538, 0.9615], ["Y", 0.2699, 0.4973, 0.8718], ["O", 0.8326, 0.1471, 0.6562], ["O", 0.9863, 0.4874, 0.9579], ["O", 0.8765, 0.1492, 0.7137], ["O", 0.6204, 0.0318, 0.7465], ["Y", 0.5379, 0.7465, 0.9372], ["O", 0.4302, 0.5894, 0.9048], ["Y", 0.7928, 0.248, 0.7486], ["Zn", 0.5677, 0.199, 0.8081], ["O", 0.021, 0.4301, 0.7635], ["O", 0.5036, 0.4857, 0.7685], ["Y", 0.8042, 0.2541, 0.8583], ["Y", 0.0648, 0.8042, 0.871], ["Y", 0.208, 0.9967, 0.8069], ["O", 0.9378, 0.6609, 0.9067], ["Y", 0.2418, 0.699, 0.6855], ["O", 0.0194, 0.5551, 0.654], ["O", 0.4914, 0.515, 0.8481], ["Y", 0.6476, 0.0014, 0.6902], ["O", 0.4571, 0.9884, 0.9581], ["O", 0.1722, 0.7794, 0.7771], ["O", 0.2913, 0.2071, 0.8318], ["O", 0.4232, 0.9437, 0.6947], ["O", 0.1999, 0.3057, 0.7702], ["O", 0.6531, 0.862, 0.6535], ["O", 0.4418, 0.7978, 0.7858], ["O", 0.6978, 0.338, 0.7773], ["Y", 0.3928, 0.9295, 0.7488], ["Y", 0.6501, 0.9602, 0.8001], ["Y", 0.9594, 0.742, 0.6771], ["O", 0.0292, 0.965, 0.6522], ["O", 0.2764, 0.3018, 0.8901], ["Y", 0.4804, 0.3151, 0.8695], ["O", 0.1225, 0.4934, 0.9032], ["Y", 0.5061, 0.6882, 0.7479], ["O", 0.7388, 0.7588, 0.9015], ["O", 0.7184, 0.8698, 0.8336], ["O", 0.6173, 0.4471, 0.9029], ["O", 0.1339, 0.8414, 0.9582], ["Y", 0.3019, 0.4238, 0.6782], ["Y", 0.6738, 0.4793, 0.7442], ["O", 0.5084, 0.5526, 0.9622], ["Y", 0.8504, 0.9781, 0.7448], ["Y", 0.8181, 0.4981, 0.8113], ["O", 0.1338, 0.4516, 0.702], ["Y", 0.034, 0.3085, 0.8039], ["O", 0.2426, 0.8636, 0.8381], ["Zn", 0.1382, 0.3773, 0.7388], ["O", 0.2107, 0.2115, 0.7022], ["O", 0.1878, 0.8414, 0.6561], ["O", 0.5765, 0.9168, 0.9019], ["Y", 0.3178, 0.2243, 0.743], ["O", 0.7068, 0.8208, 0.7742], ["Y", 0.3687, 0.3896, 0.9344], ["O", 0.7481, 0.5975, 0.7039], ["Y", 0.2877, 0.0184, 0.9299], ["O", 0.0189, 0.9602, 0.7779], ["Y", 0.8983, 0.8216, 0.9342], ["O", 0.5011, 0.2969, 0.718], ["O", 0.0664, 0.6918, 0.7133], ["O", 0.0382, 0.9421, 0.8393], ["Zn", 0.1277, 0.6158, 0.747], ["O", 0.4086, 0.0908, 0.7847], ["Y", 0.5883, 0.7401, 0.868], ["O", 0.6112, 0.077, 0.8359], ["O", 0.8083, 0.2908, 0.9052], ["O", 0.3293, 0.1938, 0.9583], ["O", 0.9431, 0.4198, 0.8276], ["O", 0.6494, 0.3395, 0.8397], ["Y", 0.6332, 0.6861, 0.6797], ["O", 0.8471, 0.6483, 0.7755], ["Y", 0.1053, 0.1252, 0.8661], ["Y", 0.3817, 0.4155, 0.8079], ["O", 0.6512, 0.2954, 0.9598], ["O", 0.8219, 0.1557, 0.9586], ["O", 0.3865, 0.7252, 0.8541], ["O", 0.8562, 0.1308, 0.7818], ["O", 0.1716, 0.3373, 0.9584], ["Y", 0.9971, 0.3226, 0.9335], ["O", 0.8223, 0.6396, 0.9616], ["O", 0.2368, 0.485, 0.8205], ["O", 0.786, 0.6513, 0.6489], ["O", 0.3302, 0.6822, 0.9585], ["O", 0.7717, 0.3526, 0.7102], ["Y", 0.2876, 0.0362, 0.6843], ["O", 0.1222, 0.2893, 0.6506], ["O", 0.4037, 0.1917, 0.6526], ["O", 0.2457, 0.8363, 0.8998], ["O", 0.4999, 0.4849, 0.6529], ["Y", 0.029, 0.8152, 0.7468], ["Y", 0.9175, 0.3588, 0.6781], ["Y", 0.0039, 0.105, 0.6799], ["O", 0.9847, 0.2167, 0.8515], ["Y", 0.1596, 0.6703, 0.9322], ["O", 0.7283, 0.3266, 0.6491], ["Y", 0.2647, 0.7004, 0.813], ["Y", 0.4311, 0.9355, 0.8703], ["Zn", 0.7575, 0.6083, 0.8817], ["Y", 0.7841, 0.468, 0.9328], ["Y", 0.8508, 0.8146, 0.8096]]}, "definitions": "The barrier for holes is the channel's valence edge less the insulator's, and that for electrons is the insulator's conduction edge less the channel's. By our own rule, the glass's valence edge passes over one filled level for every 20 anions, which in oxides usually puts it 0.2 to 0.7 eV under the highest, and with nitrogen can put it further. Its conduction edge passes over up to as many empty levels that are spread over fewer than ten atoms.", "run_times": ["r²SCAN and HSE06 on the channel's crystal (4 atoms): 11 s on 16 vCPUs (Intel Xeon).", "melt, quench and vibrations of the glass with PET-MAD, 6 runs (98 atoms): 1,544 to 2,130 s each on 4 vCPUs (AMD EPYC).", "r²SCAN relaxation of the glass in the DFT code, 6 runs (98 atoms): 142 to 667 s each on 16 vCPUs (Intel Xeon).", "levels of the glass in the DFT code, once with HSE06 and twice with dielectric-dependent PBE0, 6 runs (98 atoms): 354 to 741 s each on 16 vCPUs (Intel Xeon).", "melt and quench of the insulator on the channel with PET-MAD, 10 runs (280 atoms): 936 to 2,673 s each on 16 vCPUs (AMD EPYC, Intel Xeon).", "r²SCAN relaxation of the stack in the DFT code, 10 runs (370 atoms): 285 to 1,100 s each on 16 vCPUs (Intel Xeon)."]}